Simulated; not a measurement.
{"formula": "Mn(SO4)2", "space_group": "P-1", "property": "electric field gradients and quadrupole couplings", "method": {"name": "r²SCAN+U+rVV10 (U = 1.7 eV on Mn)", "program": "dft", "known_error": "In our tests on 74 crystals, none a known magnet or with a U, 83 quadrupole couplings lay typically 10% from the measured ones, but small ones can be far off, and in four salts with nearly degenerate d orbitals Fe's Mössbauer splittings were mostly 1.6 to 3 times too large."}, "notes": ["The gradients are for atoms at rest. Vzz is the tensor's principal value of largest size. A coupling is the size of eQVzz/h, for the isotope's tabulated quadrupole moment Q (Stone, IAEA, INDC(NDS)-0833, 2021). A site's number counts its element's sites in the structure's order.", "The gradients are those of the magnetic state, whose order, uneven filling of the orbitals or slight distortion can give a site a gradient or an asymmetry that the structure's symmetry forbids. Where it makes a site's atoms differ, the largest is given. An NQR line leaves out the hyperfine field of that order, which would split it.", "The remaining notes are on the crystal's structure and ground state.", "In our tests on oxides, the gap in r²SCAN with a U missed measured ones by 0.5 eV on average, and was about as often too wide as too narrow.", "r²SCAN+U+rVV10 can choose the wrong magnetic order, or give one to a crystal that really has none."], "caution": "Some of these results are doubtful; see the notes after them.", "structure": {"cell": {"a": 4.595, "b": 4.764, "c": 6.584, "alpha": 88.56, "beta": 83.46, "gamma": 63.99}, "sites": [["Mn", "1a", 0, 0, 0], ["S", "2i", 0.3954, 0.3433, 0.7666], ["O", "2i", 0.2334, 0.2355, 0.9416], ["O", "2i", 0.2417, 0.8437, 0.2307], ["O", "2i", 0.3032, 0.3214, 0.5722], ["O", "2i", 0.3252, 0.6722, 0.829]], "relaxed_in": "r²SCAN+U+rVV10 (U = 1.7 eV on Mn)", "starting_structure": "a calculated one from the Alexandria database"}, "values": {"sites": {"Mn": {"Vzz_1e21_V_per_m2": -0.93, "asymmetry": 0.87, "Vzz_axis": "at 67° to its shortest bond (to O)", "isotope": "55Mn", "quadrupole_coupling_size_MHz": 7.45, "highest_NQR_line_MHz": 2.01}, "S": {"Vzz_1e21_V_per_m2": -5.2, "asymmetry": 0.31, "isotope": "33S", "quadrupole_coupling_size_MHz": 8.72, "highest_NQR_line_MHz": 4.43}, "O1": {"Vzz_1e21_V_per_m2": 15.3, "asymmetry": 0.33, "isotope": "17O", "quadrupole_coupling_size_MHz": 9.48, "highest_NQR_line_MHz": 2.79}, "O2": {"Vzz_1e21_V_per_m2": 14.3, "asymmetry": 0.5, "isotope": "17O", "quadrupole_coupling_size_MHz": 8.88, "highest_NQR_line_MHz": 2.55}, "O3": {"Vzz_1e21_V_per_m2": 11.3, "asymmetry": 0.13, "isotope": "17O", "quadrupole_coupling_size_MHz": 7.02, "highest_NQR_line_MHz": 2.1}, "O4": {"Vzz_1e21_V_per_m2": 15.1, "asymmetry": 0.42, "isotope": "17O", "quadrupole_coupling_size_MHz": 9.36, "highest_NQR_line_MHz": 2.72}}}, "ground_state": {"method": "r²SCAN+U+rVV10", "program": "dft", "energy_above_hull_meV_per_atom": 24, "magnetic_order": "antiferromagnetic", "kind_of_order_is_decided_in_this_method": false}, "notes_on_the_results": {"notes": ["By Löwdin's projections, Mn's d orbitals hold 4.89 electrons, and dxy + dx²−y² − (dxz + dyz)/2 − dz² is −0.05, with z along the axis of Vzz. These counts move charge from anions to cations, so they compare only between sites with like neighbours, and to about 0.03 electron. A positive imbalance makes Vzz more positive, but uneven p orbitals, which aren't counted, often outweigh it.", "Where the asymmetry is near 1, Vzz's sign and axis say little.", "The remaining notes are on the crystal's structure and ground state.", "The crystal's relaxation began in space group P-3m1 with 11 atoms in the primitive cell, and didn't keep that symmetry.", "The magnetic order is undecided, since the lowest states are too close to rank with confidence.", "The gap depends on the order: in r²SCAN+U+rVV10, though on other k-points, another state, with a net moment of 3.0 μB per formula unit, has a gap that is about 0.1 eV narrower."]}, "run_times": {"this_property": ["r²SCAN+U+rVV10 single point with electric field gradients (22 atoms, 192 k-points, spin-polarised): 36 s on 16 vCPUs (Intel Xeon).", "r²SCAN+U+rVV10 single point (22 atoms, 192 k-points, spin-polarised): 67 s on 16 vCPUs (Intel Xeon).", "Together these used 27 vCPU-minutes."]}}